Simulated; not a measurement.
{"formula": "LuCo2", "space_group": "Fd-3m", "property": "magnetic moments under pressure", "method": {"name": "r²SCAN, from cells of slightly less and more volume with the shape and atoms relaxed, at 0 K", "program": "dft", "known_error": "In our tests of r²SCAN on three strongly magnetic metals, the net moment's fall with pressure was within 12% of the measured one in two of them, but three times too small in YFe₂, and in 29 crystals whose d ln m/d ln V was 1 or more, another meta-GGA found no magnetic order in half, and typically differed by a factor of two in the rest."}, "notes": ["The remaining notes are on the crystal's structure and ground state.", "r²SCAN can give a metal moments that are too large, or that the real one lacks, and can choose the wrong order."], "caution": "Some of these results are doubtful; see the notes after them.", "structure": {"origin_choice": 2, "cell": {"a": 7.053}, "sites": [["Lu", "8a", 0.125, 0.125, 0.125], ["Co", "16d", 0.5, 0.5, 0.5]], "relaxed_in": "r²SCAN", "starting_structure": "a measured one from the Crystallography Open Database"}, "values": {"log_moment_slope_with_log_volume": 1.33, "hydrostatic_bulk_modulus_GPa": 128}, "ground_state": {"method": "r²SCAN", "program": "dft", "energy_above_hull_meV_per_atom": 0, "magnetic_order": "ferromagnetic"}, "notes_on_the_results": {"notes": ["With 2% less and more volume (steps of 0.02 in ln V), and the shape and atoms relaxed, in the same magnetic order, the pressure changes by +2.67 and −2.45 GPa, which is a bulk modulus of 128 GPa.", "The integral of the spin density's size, which is 1.29 μB per atom, changes by −2.69% when squeezed and by +2.62% when stretched, so d ln m/d ln V is 1.33. The net moment changes by −0.050 and +0.051 μB per formula unit.", "Its elastic constants didn't settle whether the structure is mechanically stable, and these results are for it with its symmetry kept."]}, "run_times": {"this_property": ["r²SCAN relaxation in a fixed cell, 3 runs (6 atoms, 1,024 k-points, spin-polarised, 1 step): 8 to 9 s each on 16 vCPUs (AMD EPYC), summing to 25 s."]}}